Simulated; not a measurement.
{"formula": "Ca2Pt4CuAl3", "space_group": "P-4m2", "property": "plasma frequency and Fermi velocity", "method": {"name": "r²SCAN", "program": "The DFT code and BoltzTraP2 26.3.1", "known_error": "In our tests on 28 metals, its plasma frequencies missed the measured ones by 13% in the median and were mostly too high, most of all in the magnets Fe and FeSn, at 1.7 and 2.6 times the measured."}, "notes": ["BoltzTraP2 interpolated the bands from 126 irreducible k-points. The sums over the Fermi surface are at 300 K, without spin–orbit coupling. The plasma frequency is Drude's, unscreened. All electrons are taken to have one mean free path λ, which isn't calculated. Correlations that make electrons heavier are left out."], "structure": {"cell": {"a": 4.119, "c": 10.706}, "sites": [["Ca", "2g", 0, 0.5, 0.2592], ["Pt", "1a", 0, 0, 0], ["Pt", "1b", 0.5, 0.5, 0], ["Pt", "2g", 0, 0.5, 0.6398], ["Cu", "1c", 0.5, 0.5, 0.5], ["Al", "1d", 0, 0, 0.5], ["Al", "2g", 0, 0.5, 0.8688]], "relaxed_in": "r²SCAN", "starting_structure": "a calculated one from the Alexandria database"}, "values": {"plasma_frequency_eV": 4.18, "rms_fermi_velocity_1e5_m_per_s": 5.88, "resistivity_times_mean_free_path_1e-16_ohm_m2": 17.3, "lowest_plasma_frequency_eV": 3.96, "highest_plasma_frequency_eV": 4.29, "resistivity_times_mean_free_path_along_best_axis_1e-16_ohm_m2": 15.9, "resistivity_times_mean_free_path_along_worst_axis_1e-16_ohm_m2": 20.9}, "ground_state": {"method": "r²SCAN", "program": "dft", "energy_above_hull_meV_per_atom": 35, "magnetic_order": "none"}, "notes_on_the_results": {"notes": ["The plasma frequency is 4.29 eV in the ab plane and 3.96 along c, with a root mean square of 4.18. On their own k-mesh, these sums have 0.35 states per eV and atom at the Fermi level.", "The resistivity times λ is 15.9 × 10⁻¹⁶ Ω m² in the ab plane and 20.9 along c, with a harmonic mean of 17.3."]}, "run_times": {"this_property": ["r²SCAN single point with band energies (10 atoms, 256 k-points, bands at 50 k-points): 25 s on 4 vCPUs (AMD EPYC).", "r²SCAN single point with band energies, 2 runs (10 atoms, 256 k-points): 15 s (bands at 126 k-points) and 18 s (bands at 320 k-points) on 16 vCPUs (AMD EPYC).", "BoltzTraP2, band interpolation and Boltzmann transport, 2 runs (10 atoms, 9 bands): 5 s (50 irreducible k-points) and 5 s (126 irreducible k-points) on 4 vCPUs (AMD EPYC).", "Together these used 11 vCPU-minutes."]}}